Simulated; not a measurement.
{"formula": "Cs2Li4BiSb", "space_group": "Pmm2", "property": "Mössbauer parameters", "of": {"nucleus": "121Sb"}, "method": {"name": "r²SCAN+rVV10", "program": "dft", "known_error": "In our tests its isomer shifts missed 16 measured ones by 0.5 mm/s on average, and its quadrupole couplings missed 83 measured ones of various elements, three of them Sb's, by 10% in the median."}, "notes": ["The parameters are for atoms at rest. Velocities are for the γ ray of 37.13 keV. The coupling is eQVzz, for the ground level's tabulated quadrupole moment Q of −543 mb (Stone, IAEA, INDC(NDS)-0833, 2021).", "The isomer shift is against InSb, from the density at the nucleus by a straight line that is fitted to the measured shifts of 16 sites. In our tests that line put InSb itself at +0.47 mm/s, and not at zero. How well it ranks similar crystals hasn't been tested.", "Spin–orbit coupling is left out, which can move the gradients at and beside Bi and Sb. In our tests it moved some heavy elements' by next to nothing, and Bi's in Bi₂Se₃ by over half.", "The remaining notes are on the crystal's structure and ground state.", "Without spin–orbit coupling, the gap in r²SCAN+rVV10 of a compound of Pb, Bi or Po can be far wider than the real one, as it is in PbTe and Bi₂Te₃.", "With spin–orbit coupling a gap in r²SCAN+rVV10 is usually too narrow, so it needn't be nearer the real one than the gap without."], "structure": {"cell": {"a": 4.842, "b": 7.527, "c": 7.05}, "sites": [["Cs", "1a", 0, 0, 0], ["Cs", "1d", 0.5, 0.5, 0.2033], ["Li", "2g", 0, 0.1843, 0.5167], ["Li", "2h", 0.5, 0.3096, 0.6789], ["Bi", "1b", 0, 0.5, 0.7445], ["Sb", "1c", 0.5, 0, 0.4604]], "relaxed_in": "r²SCAN+rVV10", "starting_structure": "a calculated one from the Open Quantum Materials Database"}, "values": {"sites": {"Sb": {"isomer_shift_mm_per_s": 1.64, "quadrupole_coupling_mm_per_s": -2.42, "Vzz_1e21_V_per_m2": 5.51, "asymmetry": 0.3, "Vzz_axis": "along c"}}}, "ground_state": {"method": "r²SCAN+rVV10", "program": "dft", "energy_above_hull_meV_per_atom": 0, "magnetic_order": "none"}, "notes_on_the_results": {"notes": ["By Löwdin's projections, Sb's valence shell holds 1.63 s and 4.59 p electrons, of which the p orbital along the axis of Vzz holds 1.49 electrons, and the two across it 1.55 each on average. These counts move charge from anions to cations, so they compare only between sites with like neighbours, and to about 0.03 electron. In our tests an imbalance of under 0.2 electron followed the gradient poorly. In a few test crystals an s electron was worth about −19 mm/s of shift, and a p electron +1."]}, "run_times": {"this_property": ["r²SCAN+rVV10 single point with electric field gradients (8 atoms, 144 k-points): 49 s on 4 vCPUs (Intel Xeon).", "r²SCAN+rVV10 single point (8 atoms, 144 k-points): 16 s on 4 vCPUs (AMD EPYC).", "Together these used 4.3 vCPU-minutes."]}}